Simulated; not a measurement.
{"material": "amorphous SiO₂/largely crystalline HfO₂ with an oxide layer of 50% Gd and 50% Ho", "family": "dipole layers between amorphous silica and largely crystalline hafnia", "design": {"dopant": "Ho", "codopant": "Gd", "share": 50}, "added_cations_1e14_per_cm2": {"Gd": 3.63, "Ho": 3.63}, "method": "Learned potentials made this structure. NEP89 quenched the two films, and PET-MAD relaxed them, and then, with every mass set to 25 u, melted the middle of the stack at 5000 K, held it at 3200 K for 4.5 ps, cooled it to 1400 K in 9 ps and then to 100 K, and relaxed it. r²SCAN in VASP at 420 eV (PAW, Γ point, dipole correction) then relaxed it for up to 12 steps, towards 0.12 eV/Å. Atoms tagged 0 stayed where the potentials put them, and those tagged 2 moved as one body. A threshold shift is the vacuum step of a blank, which is the same stack with a layer of HfO₂, less this stack's. The learned potential is poor for open 4f shells, so it melted Y in place of Gd, and only the DFT relaxation tells the two apart. There Gd is trivalent, with its 4f electrons held in the core, so their levels are left out of the gap. The learned potential is poor for open 4f shells, so it melted Y in place of Ho, and only the DFT relaxation tells the two apart. There Ho is trivalent, with its 4f electrons held in the core, so their levels are left out of the gap. Our DFT code has no PAW file of Eu, Gd or Yb with 4f in the core, so VASP calculated these cells. The undoped ones are our DFT code's.", "check_against_measurements": "This method missed its check: for six elements, differences between mean shifts were 0.32 V off, where 0.25 was allowed and predicting no change gives 0.44. That supports a large change's direction, and not its size. The other quantities are unchecked. Measured with Gd alone, in other stacks: about −0.35 V from a cap of unknown dose, though +0.11 V without the gate's silicon overlayer (Caraveo-Frescas et al., Applied Physics Letters, 2012). No measured shift was compared for Ho.", "limits": "There is no silicon channel, gate metal or fixed charge, and the layer was put at the interface by hand. The potentials have no explicit long-range electrostatics. PET-MAD's energies favour large dipoles more than r²SCAN's do, so it probably exaggerates differences between layers. The slab's free faces can set its gap. The melt's height is fixed by an assumed volume for each oxide, which the added thickness mostly repeats.", "note": "This is one small glass. Its step scatters from glass to glass by 0.6 to 1.2 V, depending on the layer, so only the mean of many is a prediction. A state's shares are of its weight inside VASP's PAW spheres, and another division would give other shares.", "caution": "Some of these results are doubtful; see the notes after them.", "zero_of_the_shifts": "The blank only adds HfO₂ to HfO₂, which should shift nothing, yet its vacuum step lies 0.26 ± 0.05 V from that of the stack with no layer, for an unknown cause. So the zero of these shifts is unsure by about that much, and those from the blank were mostly more negative than the measured ones.", "threshold_shift_of_all_cells_V": {"mean": -0.358, "standard_error": 0.07, "cells": 127, "mean_from_the_stack_with_no_layer": -0.099}, "r2SCAN": {"vacuum_step_hafnia_less_silica_eV": -0.638, "slab_gap_eV": 4.345, "highest_filled_state_shares": {"O": 0.95, "Si": 0.0, "Hf": 0.05, "Ho": 0.01, "Gd": 0.0}, "lowest_empty_state_shares": {"O": 0.31, "Si": 0.09, "Hf": 0.14, "Ho": 0.15, "Gd": 0.3}, "threshold_shift_V": -1.058, "largest_force_left_eV_per_angstrom": 0.165, "dopants": {"Gd": {"effective_coordination_number": 5.76, "oxygen_bond_angstrom": 2.32, "share_of_its_oxygens_on_Si": 0.45, "share_of_its_oxygens_on_Hf": 0.64}, "Ho": {"effective_coordination_number": 5.28, "oxygen_bond_angstrom": 2.238, "share_of_its_oxygens_on_Si": 0.37, "share_of_its_oxygens_on_Hf": 0.68}}, "Si_O_Si_bridges": 42, "oxygens_on_one_Si": 14, "O_O_bonds": 0}, "structure_from_the_learned_potentials": {"cell_angstrom": [10.5, 10.5, 29.0], "elements": "O O O O O Si Si O O O O O O O Si O O Si O O O Si Si Si Si O O Si O O O Si O Si O O O O O O O Si O O O Si O Si O O Si Si O O Si O Si O O Si Si O O O Si O Si O O Si O Si O O O O Hf Hf O Hf Hf O O O O O O O O Hf O O Hf Hf O Hf O Hf Hf O O O Hf O Hf Hf O Hf O Hf O O O O Hf O Hf Hf O Hf O Hf O Hf O O O O O O O O O O O O O O O Hf Hf Hf O O O O O Ho O Gd Ho O O O O Gd O O Ho Ho O O Gd Gd", "tags": "00010000110000011110000101110100111110010010011010111110110100111001111021121221221111122221212221111121122211212212122211121112221211222121211211111111111111111111", "positions_angstrom": [[8.595, 2.858, 5.138], [7.49, 2.323, 7.449], [4.572, 2.184, 7.733], [0.271, 0.6, 18.283], [8.938, 7.068, 8.39], [7.246, 3.088, 6.04], [4.482, 1.883, 6.144], [7.182, 4.684, 6.322], [6.851, 8.261, 10.119], [1.911, 9.519, 10.392], [0.291, 10.341, 7.803], [3.583, 8.041, 5.686], [9.866, 8.601, 6.097], [5.073, 6.066, 6.251], [10.054, 2.414, 5.741], [10.223, 4.962, 11.466], [1.865, 5.779, 12.76], [3.923, 2.476, 9.237], [5.839, 10.152, 11.794], [5.875, 2.416, 5.46], [7.478, 7.368, 6.288], [3.532, 6.531, 6.29], [8.811, 2.454, 8.371], [3.193, 1.818, 14.203], [6.568, 6.095, 6.825], [8.772, 3.676, 9.499], [2.831, 1.217, 9.302], [5.257, 1.2, 11.855], [2.935, 6.519, 7.811], [3.447, 4.057, 9.499], [10.207, 0.818, 5.403], [3.209, 9.513, 6.274], [1.848, 9.707, 16.817], [0.489, 9.173, 11.167], [8.634, 2.045, 17.802], [4.979, 2.045, 10.476], [9.004, 1.145, 9.298], [2.65, 5.409, 5.477], [6.499, 6.269, 8.446], [4.535, 9.724, 9.782], [4.184, 0.282, 5.899], [2.167, 3.931, 6.018], [1.521, 5.892, 9.938], [8.343, 9.506, 7.915], [10.048, 2.59, 7.351], [7.587, 6.976, 9.42], [3.935, 1.328, 12.816], [9.527, 10.202, 8.813], [7.995, 5.983, 10.641], [0.786, 3.398, 5.314], [1.14, 9.647, 18.586], [1.514, 9.892, 15.221], [9.836, 9.239, 10.026], [1.955, 0.826, 14.584], [0.939, 6.049, 11.467], [2.064, 4.099, 7.652], [3.03, 10.082, 9.324], [4.308, 1.777, 15.392], [1.741, 9.798, 5.679], [8.777, 4.564, 10.854], [8.673, 8.107, 7.121], [3.147, 9.31, 7.876], [0.508, 7.597, 11.604], [0.2, 9.588, 20.195], [7.316, 3.036, 13.339], [3.262, 2.797, 5.613], [2.335, 5.307, 8.723], [4.603, 7.723, 11.482], [6.557, 1.804, 12.653], [5.457, 8.873, 10.798], [6.276, 4.112, 13.979], [0.245, 10.005, 6.213], [4.109, 2.724, 23.795], [2.486, 4.618, 17.933], [9.124, 5.353, 15.261], [1.667, 2.724, 23.856], [6.638, 2.847, 18.544], [2.816, 4.473, 23.43], [9.317, 7.973, 21.841], [1.253, 6.149, 18.582], [0.228, 6.222, 22.331], [9.357, 9.728, 23.791], [2.75, 6.077, 20.002], [10.477, 6.25, 20.192], [8.097, 9.92, 19.615], [4.988, 9.605, 20.214], [10.331, 4.65, 18.186], [9.357, 2.727, 23.794], [6.915, 2.725, 23.848], [2.816, 0.973, 23.429], [6.596, 0.975, 22.03], [5.272, 2.783, 20.188], [8.062, 4.474, 23.422], [3.822, 4.379, 19.627], [1.667, 9.721, 23.854], [0.23, 2.725, 22.325], [9.319, 0.981, 21.838], [8.839, 3.479, 16.253], [9.231, 1.078, 19.611], [6.576, 2.735, 16.411], [6.348, 6.033, 16.068], [2.22, 8.068, 18.638], [2.816, 7.972, 23.431], [5.484, 1.095, 18.226], [9.044, 8.224, 19.727], [5.478, 6.225, 22.321], [6.592, 4.475, 22.032], [8.063, 7.974, 23.423], [5.223, 4.42, 18.095], [4.071, 0.927, 19.758], [4.069, 0.975, 21.844], [7.222, 10.253, 15.436], [6.916, 6.226, 23.847], [4.109, 9.727, 23.801], [6.521, 6.226, 18.227], [4.068, 7.979, 21.844], [3.982, 7.833, 19.764], [8.066, 0.975, 23.421], [1.344, 0.974, 22.04], [0.232, 9.722, 22.324], [5.31, 6.226, 20.12], [9.083, 4.569, 19.746], [2.543, 10.373, 19.207], [5.478, 2.725, 22.322], [8.422, 2.469, 14.385], [2.857, 2.594, 19.494], [10.497, 2.793, 20.126], [1.342, 4.476, 22.044], [1.669, 6.222, 23.862], [4.112, 6.225, 23.798], [7.699, 7.786, 17.376], [6.917, 9.726, 23.849], [4.851, 7.463, 17.935], [2.4, 8.7, 14.511], [9.314, 4.481, 21.839], [4.065, 4.479, 21.841], [9.357, 6.224, 23.803], [7.791, 4.53, 18.002], [1.344, 7.969, 22.042], [5.753, 0.796, 16.278], [5.478, 9.726, 22.325], [6.447, 8.283, 15.734], [7.945, 2.796, 20.068], [6.594, 7.976, 22.032], [10.411, 9.593, 15.181], [4.853, 9.441, 16.141], [2.829, 3.38, 14.305], [1.094, 2.738, 18.148], [8.024, 3.95, 12.162], [1.392, 4.889, 14.975], [9.65, 7.584, 16.187], [5.671, 7.468, 14.071], [0.281, 3.19, 16.029], [8.239, 8.047, 14.494], [10.444, 10.05, 12.384], [8.853, 10.213, 13.881], [3.436, 5.966, 15.189], [7.98, 6.424, 19.685], [3.596, 7.252, 13.3], [7.422, 6.041, 13.936], [10.356, 8.372, 18.153], [1.116, 6.604, 16.491], [4.865, 4.304, 15.746], [3.145, 7.854, 16.526]]}, "structure_after_r2SCAN": {"cell_angstrom": [10.5, 10.5, 29.0], "elements": "O O O O O Si Si O O O O O O O Si O O Si O O O Si Si Si Si O O Si O O O Si O Si O O O O O O O Si O O O Si O Si O O Si Si O O Si O Si O O Si Si O O O Si O Si O O Si O Si O O O O Hf Hf O Hf Hf O O O O O O O O Hf O O Hf Hf O Hf O Hf Hf O O O Hf O Hf Hf O Hf O Hf O O O O Hf O Hf Hf O Hf O Hf O Hf O O O O O O O O O O O O O O O Hf Hf Hf O O O O O Ho O Gd Ho O O O O Gd O O Ho Ho O O Gd Gd", "tags": "00010000110000011110000101110100111110010010011010111110110100111001111021121221221111122221212221111121122211212212122211121112221211222121211211111111111111111111", "positions_angstrom": [[8.595, 2.858, 5.138], [7.49, 2.323, 7.449], [4.572, 2.184, 7.733], [0.834, 0.557, 18.054], [8.938, 7.068, 8.39], [7.246, 3.088, 6.04], [4.482, 1.883, 6.144], [7.182, 4.684, 6.322], [7.008, 8.3, 10.03], [2.055, 9.45, 10.342], [0.291, 10.341, 7.803], [3.583, 8.041, 5.686], [9.866, 8.601, 6.097], [5.073, 6.066, 6.251], [10.054, 2.414, 5.741], [10.286, 5.051, 11.442], [2.041, 5.828, 12.64], [3.978, 2.496, 9.248], [6.043, 10.172, 11.635], [5.875, 2.416, 5.46], [7.478, 7.368, 6.288], [3.532, 6.531, 6.29], [8.811, 2.454, 8.371], [3.464, 1.785, 14.064], [6.568, 6.095, 6.825], [8.876, 3.742, 9.391], [2.907, 1.222, 9.353], [5.43, 1.193, 11.75], [2.935, 6.519, 7.811], [3.46, 4.07, 9.494], [10.207, 0.818, 5.403], [3.209, 9.513, 6.274], [2.319, 9.611, 16.618], [0.633, 9.203, 11.11], [9.096, 1.906, 17.541], [5.121, 2.094, 10.41], [8.986, 1.144, 9.299], [2.65, 5.409, 5.477], [6.499, 6.269, 8.446], [4.668, 9.756, 9.677], [4.184, 0.282, 5.899], [2.167, 3.931, 6.018], [1.529, 5.951, 9.897], [8.343, 9.506, 7.915], [10.048, 2.59, 7.351], [7.622, 6.938, 9.411], [4.089, 1.215, 12.666], [9.527, 10.202, 8.813], [8.012, 5.941, 10.632], [0.786, 3.398, 5.314], [1.684, 9.57, 18.328], [1.912, 9.81, 15.052], [9.929, 9.259, 10.014], [2.251, 0.793, 14.503], [1.018, 6.115, 11.439], [2.064, 4.099, 7.652], [3.135, 10.092, 9.309], [4.64, 1.787, 15.209], [1.741, 9.798, 5.679], [8.888, 4.567, 10.78], [8.673, 8.107, 7.121], [3.147, 9.31, 7.876], [0.562, 7.649, 11.61], [0.81, 9.476, 19.92], [7.563, 2.96, 13.225], [3.262, 2.797, 5.613], [2.335, 5.307, 8.723], [4.813, 7.723, 11.34], [6.669, 1.765, 12.645], [5.618, 8.91, 10.672], [6.623, 4.101, 13.885], [0.245, 10.005, 6.213], [4.75, 2.633, 23.491], [3.123, 4.522, 17.579], [9.565, 5.235, 15.05], [2.308, 2.632, 23.551], [7.199, 2.737, 18.303], [3.458, 4.381, 23.126], [9.958, 7.881, 21.537], [1.861, 6.027, 18.318], [0.869, 6.131, 22.027], [9.998, 9.636, 23.487], [3.392, 5.965, 19.69], [11.104, 6.169, 19.911], [8.71, 9.829, 19.392], [5.587, 9.519, 19.917], [10.97, 4.538, 17.96], [9.998, 2.636, 23.49], [7.556, 2.634, 23.544], [3.457, 0.881, 23.125], [7.238, 0.884, 21.726], [5.853, 2.679, 19.924], [8.704, 4.383, 23.118], [4.41, 4.254, 19.374], [2.308, 9.63, 23.55], [0.871, 2.633, 22.021], [9.96, 0.89, 21.533], [9.252, 3.341, 16.012], [9.795, 1.0, 19.348], [7.026, 2.658, 16.193], [6.856, 5.964, 15.904], [2.805, 7.952, 18.392], [3.457, 7.88, 23.127], [6.004, 1.022, 17.982], [9.633, 8.125, 19.456], [6.119, 6.134, 22.017], [7.233, 4.384, 21.727], [8.704, 7.882, 23.119], [5.819, 4.344, 17.912], [4.627, 0.819, 19.49], [4.71, 0.884, 21.539], [7.632, 10.177, 15.434], [7.557, 6.134, 23.543], [4.75, 9.636, 23.497], [7.122, 6.116, 18.031], [4.709, 7.887, 21.54], [4.592, 7.768, 19.473], [8.707, 0.884, 23.117], [1.986, 0.882, 21.735], [0.873, 9.631, 22.02], [5.935, 6.199, 19.83], [9.696, 4.464, 19.48], [3.114, 10.266, 18.949], [6.12, 2.633, 22.018], [8.734, 2.326, 14.17], [3.445, 2.5, 19.176], [11.094, 2.692, 19.838], [1.984, 4.384, 21.74], [2.31, 6.131, 23.558], [4.753, 6.134, 23.494], [8.253, 7.7, 17.246], [7.558, 9.634, 23.545], [5.506, 7.458, 17.62], [2.814, 8.672, 14.283], [9.955, 4.389, 21.534], [4.706, 4.387, 21.537], [9.998, 6.133, 23.498], [8.373, 4.418, 17.743], [1.986, 7.878, 21.738], [6.121, 0.777, 16.045], [6.119, 9.634, 22.021], [6.825, 8.25, 15.711], [8.536, 2.717, 19.807], [7.235, 7.884, 21.728], [10.826, 9.446, 15.028], [5.228, 9.47, 15.962], [3.098, 3.335, 14.092], [1.661, 2.641, 17.878], [8.228, 3.746, 11.975], [1.658, 4.836, 14.776], [10.095, 7.512, 15.998], [5.943, 7.479, 14.063], [0.668, 3.036, 15.815], [8.573, 7.997, 14.417], [10.714, 10.178, 12.282], [9.216, 10.271, 13.862], [3.823, 5.868, 14.935], [8.611, 6.287, 19.443], [3.916, 7.17, 13.143], [7.747, 6.015, 13.92], [10.897, 8.336, 17.888], [1.563, 6.538, 16.294], [5.168, 4.225, 15.654], [3.654, 7.768, 16.269]]}, "notes_on_the_results": {"known_limit": "Where our DFT code holds a lanthanide's 4f shell in the core, it uses pslibrary's PAW files with an added f projector. That projector was set by agreement with VASP, so a repeat in VASP isn't wholly independent. "}, "run_times": ["melt and quench of 2 cells with the learned potential PET-MAD, 64 runs (164 atoms): 2,110 to 5,670 s each on 4 vCPUs (AMD EPYC, Intel Xeon).", "r²SCAN relaxation in VASP, 128 runs (164 atoms): 1,532 to 10,243 s each on 16 vCPUs (AMD EPYC, Intel Xeon).", "HSE06 single point in VASP, 4 runs (164 atoms): 1,679 to 2,540 s each on 16 vCPUs (AMD EPYC, Intel Xeon)."]}